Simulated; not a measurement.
{"material": "amorphous In₅₇Ge₂₆Zn₁₂Hf₅ oxide", "family": "amorphous oxide semiconductors", "design": {"base": "In", "second": "Hf", "second_percent": 5, "third": "Zn", "third_percent": 12, "fourth": "Ge", "fourth_percent": 26}, "nominal_atomic_percent": {"Ge": 10.02, "Hf": 1.93, "In": 21.97, "O": 61.46, "Zn": 4.62}, "method": "One cell of this glass, which learned potentials quenched from the melt and DFT then relaxed. One cell's values scatter about the glass's. Springs kept the hot anions from pairing. So fast a quench leaves more disorder than a real glass has, and the composition may really crystallise or unmix. VASP then calculated the cells in r²SCAN+rVV10 at one k-point, without spin. A cell counts as relaxed if no force is over 0.15 eV/Å. A learned potential proposes how the ions follow a strain or a field, and directions in which it slides are pinned. That can leave one cell's modulus a fifth too high. The moduli are Voigt's averages, an upper bound. Neighbours are counted within 1.32 times the cation's usual distance to its three nearest anions, and their means are over the cations. The mean bond length averages each kind of bond's median. The formation energy is from the elements' crystals and molecules, whose runs had their own cutoff and k-meshes, with no correction. The electrons' responses are plain r²SCAN's. The spectrum is of independent electrons on a finer mesh, with the empty bands raised by HSE06's shift. Tauc's line is fitted where α is 30,000 to 200,000 per cm, and no gap is given where it ends well below the cells' lowest transitions. The index is at 633 nm, from ε∞ in a finite field, with that spectrum's dispersion.", "check_against_measurements": {"summary": "Against measurements on dense films and bulk glasses of oxides and oxynitrides, this method's mean error, and its root-mean-square error in a change, were: density 1% low and 5% (45 cases); Young's modulus 18% low and 21% (29 cases); index 1% high and 3% (34 cases); dielectric constant κ 3% low and 37% (76 cases); Tauc gap 13% low and 23% (31 cases, and 1 with no value). Over amorphous materials of all sorts, they were 1% high and 2% for 50 bond lengths, and 1% high and 13% for 53 coordination numbers. No formation energy or thermal conductivity was compared.", "properties": {"density": {"bar": "met", "least_change_taken_as_resolved": "12%"}, "Young's modulus": {"bar": "missed, with an error in a change of 21% (23% among films), against a bar of 11% and 64% for predicting no change", "least_change_taken_as_resolved": "26%"}, "refractive index": {"bar": "missed, with an error in a change of 4.1% among films, against a bar of 3.5% and 19% for predicting no change", "least_change_taken_as_resolved": "7%"}, "dielectric constant κ": {"bar": "missed, with an error in a change of 37% (45% among films), against a bar of 15% and 90% for predicting no change", "least_change_taken_as_resolved": "57%"}, "mean bond length": {"bar": "missed, with an error in a change of 2.7% among films, against a bar of 2% and 22% for predicting no change", "least_change_taken_as_resolved": "4%"}, "mean coordination number": {"bar": "missed, with an error in a change of 13% (15% among films), against a bar of 10% and 69% for predicting no change", "least_change_taken_as_resolved": "17%"}}}, "atoms_in_the_cell": {"Ge": 10, "Hf": 2, "In": 22, "O": 62, "Zn": 5}, "density_g_per_cm3": 6.49, "youngs_modulus_gpa": 103.664, "mean_coordination": 5.436, "mean_bond_length_angstrom": 2.064, "formation_energy_ev_per_atom": -1.863, "static_dielectric_constant": 15.975, "refractive_index": 2.052, "bulk_modulus_gpa": 96.528, "shear_modulus_gpa": 39.236, "electronic_dielectric_constant": 4.018, "hse06_gap_between_levels_at_gamma_ev": 2.686, "failures": [], "structure_from_the_learned_potential": {"cubic_cell_side_angstrom": 10.836, "positions_angstrom": {"Ge": [[9.803, 3.191, 6.742], [6.743, 9.092, 3.101], [5.405, 6.3, 6.482], [2.75, 9.322, 9.391], [6.165, 2.944, 3.637], [6.735, 4.004, 8.1], [6.506, 5.753, 2.609], [9.865, 9.224, 10.273], [1.128, 4.084, 1.293], [2.844, 7.23, 4.611]], "Hf": [[0.403, 0.692, 7.82], [1.757, 3.768, 8.489]], "In": [[7.499, 6.57, 10.528], [3.514, 2.121, 5.803], [2.284, 1.283, 0.306], [2.534, 9.667, 6.346], [4.682, 1.135, 8.607], [3.9, 7.295, 1.373], [9.402, 4.372, 9.745], [10.13, 8.831, 5.01], [0.743, 7.21, 7.414], [9.082, 0.079, 2.66], [4.355, 3.949, 0.164], [8.739, 5.811, 5.546], [6.683, 0.268, 5.63], [7.01, 2.293, 0.402], [0.73, 6.698, 10.639], [3.787, 10.021, 3.419], [1.174, 1.256, 3.659], [1.115, 9.413, 1.713], [7.626, 8.069, 7.663], [9.224, 3.23, 3.319], [6.05, 9.488, 0.031], [8.011, 0.796, 8.57]], "O": [[4.415, 9.946, 9.555], [5.565, 7.345, 10.707], [4.801, 0.586, 6.559], [1.741, 10.132, 10.62], [7.406, 10.082, 7.259], [7.002, 6.869, 5.956], [0.799, 2.48, 6.819], [2.342, 10.742, 8.15], [9.525, 7.46, 6.772], [8.168, 9.657, 4.254], [10.452, 4.248, 8.023], [2.031, 5.714, 4.055], [0.7, 2.248, 1.391], [8.114, 3.998, 6.723], [4.759, 5.545, 2.228], [8.755, 2.45, 9.929], [2.657, 8.159, 7.994], [5.765, 10.33, 3.937], [8.524, 1.978, 1.791], [0.178, 8.176, 9.206], [10.572, 4.465, 2.359], [10.517, 8.208, 0.872], [6.632, 0.531, 10.139], [1.612, 5.93, 1.497], [9.355, 1.525, 7.116], [2.598, 8.123, 2.884], [10.032, 1.494, 4.019], [4.184, 6.131, 5.248], [0.341, 10.068, 6.426], [7.684, 5.459, 8.732], [9.536, 6.138, 10.601], [9.836, 10.576, 9.022], [2.839, 3.595, 1.586], [10.103, 4.135, 5.191], [0.09, 9.963, 3.404], [6.719, 7.335, 3.305], [4.062, 1.93, 10.443], [5.016, 9.051, 1.908], [6.523, 2.221, 7.924], [0.758, 4.394, 10.378], [3.863, 8.663, 5.08], [5.414, 7.391, 7.877], [7.293, 1.888, 4.409], [2.103, 3.021, 4.43], [9.783, 6.931, 4.089], [7.538, 9.694, 1.654], [4.699, 3.268, 4.476], [7.167, 4.515, 3.782], [8.122, 8.581, 9.813], [7.462, 5.278, 1.283], [2.668, 0.365, 4.876], [2.787, 7.737, 10.492], [5.696, 2.814, 1.95], [1.402, 7.862, 5.502], [3.243, 5.004, 9.551], [6.175, 3.826, 9.989], [2.433, 0.243, 2.194], [10.018, 10.612, 0.701], [0.975, 1.924, 9.459], [3.307, 2.699, 7.771], [1.695, 5.352, 7.143], [5.411, 4.675, 7.154]], "Zn": [[0.324, 6.234, 3.024], [3.354, 4.294, 3.401], [4.066, 6.727, 9.126], [10.195, 1.592, 0.081], [1.283, 4.465, 5.44]]}}, "structure_relaxed_by_dft": {"cubic_cell_side_angstrom": 10.803, "positions_angstrom": {"Ge": [[9.777, 3.171, 6.697], [6.706, 9.069, 3.091], [5.377, 6.277, 6.434], [2.738, 9.297, 9.378], [6.154, 2.915, 3.64], [6.712, 3.997, 8.06], [6.486, 5.723, 2.61], [9.824, 9.196, 10.254], [1.132, 4.076, 1.292], [2.833, 7.208, 4.579]], "Hf": [[0.408, 0.689, 7.799], [1.769, 3.768, 8.473]], "In": [[7.475, 6.544, 10.519], [3.495, 2.103, 5.791], [2.293, 1.298, 0.323], [2.588, 9.639, 6.345], [4.668, 1.122, 8.588], [3.87, 7.257, 1.37], [9.361, 4.368, 9.689], [10.094, 8.814, 5.009], [0.736, 7.199, 7.381], [9.036, 0.093, 2.67], [4.368, 3.957, 0.182], [8.709, 5.8, 5.509], [6.666, 0.243, 5.629], [6.991, 2.29, 0.391], [0.731, 6.677, 10.601], [3.774, 9.998, 3.41], [1.153, 1.254, 3.664], [1.097, 9.397, 1.718], [7.587, 7.998, 7.659], [9.196, 3.244, 3.298], [6.047, 9.448, 0.031], [7.98, 0.783, 8.538]], "O": [[4.405, 9.913, 9.552], [5.534, 7.301, 10.67], [4.762, 0.529, 6.545], [1.726, 10.116, 10.601], [7.384, 10.016, 7.251], [6.975, 6.842, 5.915], [0.807, 2.465, 6.776], [2.35, 10.72, 8.145], [9.491, 7.431, 6.753], [8.125, 9.627, 4.261], [10.431, 4.234, 7.984], [2.009, 5.696, 4.024], [0.686, 2.245, 1.399], [8.091, 3.988, 6.71], [4.739, 5.503, 2.206], [8.725, 2.442, 9.876], [2.647, 8.132, 7.972], [5.744, 10.352, 3.9], [8.495, 1.984, 1.782], [0.17, 8.155, 9.175], [10.533, 4.479, 2.338], [10.48, 8.168, 0.886], [6.613, 0.527, 10.116], [1.644, 5.914, 1.481], [9.325, 1.505, 7.078], [2.578, 8.109, 2.874], [9.982, 1.513, 4.03], [4.172, 6.09, 5.182], [0.363, 10.02, 6.428], [7.644, 5.515, 8.673], [9.507, 6.117, 10.58], [9.808, 10.548, 8.997], [2.84, 3.558, 1.578], [10.074, 4.142, 5.16], [0.08, 9.952, 3.409], [6.7, 7.307, 3.295], [4.072, 1.941, 10.417], [5.007, 9.002, 1.911], [6.489, 2.2, 7.88], [0.759, 4.383, 10.337], [3.885, 8.623, 5.055], [5.374, 7.382, 7.824], [7.289, 1.867, 4.415], [2.093, 3.01, 4.406], [9.74, 6.935, 4.06], [7.524, 9.66, 1.648], [4.688, 3.242, 4.478], [7.151, 4.499, 3.794], [8.086, 8.56, 9.803], [7.44, 5.223, 1.284], [2.645, 0.355, 4.867], [2.763, 7.72, 10.463], [5.685, 2.804, 1.946], [1.406, 7.846, 5.48], [3.239, 4.986, 9.529], [6.181, 3.834, 9.934], [2.432, 0.259, 2.197], [9.981, 10.581, 0.715], [0.98, 1.926, 9.434], [3.301, 2.678, 7.757], [1.71, 5.339, 7.122], [5.376, 4.654, 7.116]], "Zn": [[0.321, 6.246, 2.997], [3.348, 4.276, 3.394], [4.052, 6.709, 9.088], [10.16, 1.595, 0.082], [1.284, 4.459, 5.417]]}}, "run_times": ["melt and quench on the learned potential PET-MAD-S 1.6 (with VASP's single points, to correct its pressure), 6 runs (99 to 101 atoms): 2,632 to 6,649 s each on 16 vCPUs (AMD EPYC).", "r²SCAN+rVV10 relaxation in VASP, 6 runs (99 to 101 atoms): 1,302 to 7,431 s each on 16 vCPUs (AMD EPYC, Intel Xeon).", "r²SCAN response to a field in VASP, 4 runs (99 to 101 atoms): 2,714 to 5,339 s each on 16 vCPUs (AMD EPYC).", "r²SCAN+rVV10 force constants in VASP, 4 runs (99 to 101 atoms): 1,429 to 2,501 s each on 16 vCPUs (AMD EPYC, Intel Xeon).", "r²SCAN+rVV10 elastic constants in VASP, 6 runs (99 to 101 atoms): 2,895 to 5,117 s each on 16 vCPUs (AMD EPYC, Intel Xeon).", "HSE06 levels in VASP, 4 runs (99 to 101 atoms): 366 to 567 s each on 16 vCPUs (AMD EPYC).", "r²SCAN optical spectrum in VASP, 4 runs (99 to 101 atoms): 1,583 to 2,703 s each on 16 vCPUs (AMD EPYC, Intel Xeon)."]}